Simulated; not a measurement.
{"formula": "HgReO4", "space_group": "P2_1/c", "property": "infrared spectrum", "method": {"name": "r²SCAN+rVV10, from the harmonic vibrations at Γ and the Born charges, with the response to a field in r²SCAN", "program": "dft", "known_error": "In our tests of r²SCAN on 200 measured infrared and Raman lines of 41 crystals, half of the frequencies were within 1.6% and nine in ten within 7%, soft ones worst, but no intensity was compared with a measurement."}, "notes": ["By symmetry, the optical modes are 18Ag + 18Bg, seen in Raman spectra alone; and 17Au + 16Bu, seen in infrared spectra alone.", "Only a few kinds of bond are examined in naming a mode's motion, so it may also stretch others.", "The lines are at their harmonic, transverse frequencies. Stability away from Γ wasn't calculated. Intensities are areas, averaged over directions and for a mole of the formula as it's written. A relative one has the largest as 100, and is null where symmetry forbids the line. Brackets give the direction of the field that is absorbed. Only the main shares of the kinetic energy are given.", "The values leave out spin–orbit coupling.", "The remaining notes are on the crystal's structure and ground state.", "The gap in r²SCAN+rVV10 is typically 20 to 30% too narrow, by our tests."], "structure": {"cell": {"a": 5.577, "b": 4.962, "c": 14.987, "beta": 108.65}, "sites": [["Hg", "4e", 0.1059, 0.1732, 0.0623], ["Re", "4e", 0.3595, 0.1482, 0.3438], ["O", "4e", 0.1662, 0.0702, 0.2318], ["O", "4e", 0.2319, 0.0198, 0.4259], ["O", "4e", 0.3369, 0.5196, 0.1388], ["O", "4e", 0.3884, 0.0083, 0.8591]], "relaxed_in": "r²SCAN+rVV10", "starting_structure": "a calculated one from the Materials Project"}, "values": {"infrared_active_lines": 33, "strongest_line_cm-1": 872, "its_intensity_km_per_mol": 919, "total_intensity_km_per_mol": 3079, "highest_polar_longitudinal_frequency_cm-1": 1001, "lines": [{"frequency_cm-1": 21, "symmetry": "Bu (⊥ b)", "relative_intensity": 0, "raman_active": false, "kinetic_energy": "Hg 63%, Re 26%"}, {"frequency_cm-1": 26, "symmetry": "Au (∥ b)", "relative_intensity": 0, "raman_active": false, "kinetic_energy": "Hg 62%, Re 28%"}, {"frequency_cm-1": 30, "symmetry": "Bg", "relative_intensity": null, "raman_active": true, "kinetic_energy": "Hg 57%, Re 32%"}, {"frequency_cm-1": 32, "symmetry": "Ag", "relative_intensity": null, "raman_active": true, "kinetic_energy": "Hg 69%, Re 23%"}, {"frequency_cm-1": 39, "symmetry": "Ag", "relative_intensity": null, "raman_active": true, "kinetic_energy": "Hg 66%, Re 24%"}, {"frequency_cm-1": 44, "symmetry": "Bg", "relative_intensity": null, "raman_active": true, "kinetic_energy": "Hg 66%, Re 25%"}, {"frequency_cm-1": 51, "symmetry": "Ag", "relative_intensity": null, "raman_active": true, "kinetic_energy": "Re 41%, Hg 40%, O 19%"}, {"frequency_cm-1": 54, "symmetry": "Au (∥ b)", "relative_intensity": 1, "raman_active": false, "kinetic_energy": "Hg 54%, Re 34%"}, {"frequency_cm-1": 55, "symmetry": "Bg", "relative_intensity": null, "raman_active": true, "kinetic_energy": "Re 45%, Hg 38%, O 17%", "motion": "shifts ReO₄ groups"}, {"frequency_cm-1": 62, "symmetry": "Bu (⊥ b)", "relative_intensity": 3, "raman_active": false, "kinetic_energy": "Hg 55%, Re 33%"}, {"frequency_cm-1": 63, "symmetry": "Au (∥ b)", "relative_intensity": 0, "raman_active": false, "kinetic_energy": "Hg 51%, Re 32%, O 16%"}, {"frequency_cm-1": 67, "symmetry": "Ag", "relative_intensity": null, "raman_active": true, "kinetic_energy": "Re 64%, O 22%", "motion": "shifts ReO₄ groups"}, {"frequency_cm-1": 67, "symmetry": "Bu (⊥ b)", "relative_intensity": 2, "raman_active": false, "kinetic_energy": "Hg 43%, Re 42%", "motion": "shifts ReO₄ groups"}, {"frequency_cm-1": 70, "symmetry": "Bg", "relative_intensity": null, "raman_active": true, "kinetic_energy": "Re 59%, Hg 21%, O 20%", "motion": "shifts ReO₄ groups"}, {"frequency_cm-1": 71, "symmetry": "Au (∥ b)", "relative_intensity": 0, "raman_active": false, "kinetic_energy": "Re 41%, Hg 34%, O 25%", "motion": "shifts ReO₄ groups"}, {"frequency_cm-1": 73, "symmetry": "Ag", "relative_intensity": null, "raman_active": true, "kinetic_energy": "Re 58%, O 31%", "motion": "shifts ReO₄ groups"}, {"frequency_cm-1": 74, "symmetry": "Bg", "relative_intensity": null, "raman_active": true, "kinetic_energy": "Re 59%, O 23%, Hg 19%", "motion": "shifts ReO₄ groups"}, {"frequency_cm-1": 77, "symmetry": "Au (∥ b)", "relative_intensity": 1, "raman_active": false, "kinetic_energy": "Hg 38%, Re 37%, O 26%"}, {"frequency_cm-1": 88, "symmetry": "Bu (⊥ b)", "relative_intensity": 2, "raman_active": false, "kinetic_energy": "O 37%, Re 32%, Hg 31%"}, {"frequency_cm-1": 105, "symmetry": "Au (∥ b)", "relative_intensity": 0, "raman_active": false, "kinetic_energy": "O 91%", "motion": "turns ReO₄ groups"}, {"frequency_cm-1": 106, "symmetry": "Ag", "relative_intensity": null, "raman_active": true, "kinetic_energy": "O 90%", "motion": "turns ReO₄ groups"}, {"frequency_cm-1": 112, "symmetry": "Bu (⊥ b)", "relative_intensity": 0, "raman_active": false, "kinetic_energy": "O 88%", "motion": "turns ReO₄ groups"}, {"frequency_cm-1": 123, "symmetry": "Bg", "relative_intensity": null, "raman_active": true, "kinetic_energy": "O 95%", "motion": "turns ReO₄ groups"}, {"frequency_cm-1": 137, "symmetry": "Au (∥ b)", "relative_intensity": 0, "raman_active": false, "kinetic_energy": "O 94%", "motion": "turns ReO₄ groups"}, {"frequency_cm-1": 143, "symmetry": "Ag", "relative_intensity": null, "raman_active": true, "kinetic_energy": "O 90%", "motion": "turns ReO₄ groups"}, {"frequency_cm-1": 146, "symmetry": "Bg", "relative_intensity": null, "raman_active": true, "kinetic_energy": "O 87%", "motion": "turns ReO₄ groups"}, {"frequency_cm-1": 155, "symmetry": "Bu (⊥ b)", "relative_intensity": 0, "raman_active": false, "kinetic_energy": "O 93%", "motion": "turns ReO₄ groups"}, {"frequency_cm-1": 163, "symmetry": "Ag", "relative_intensity": null, "raman_active": true, "kinetic_energy": "O 53%, Hg 45%"}, {"frequency_cm-1": 168, "symmetry": "Bg", "relative_intensity": null, "raman_active": true, "kinetic_energy": "O 78%, Hg 21%", "motion": "turns ReO₄ groups"}, {"frequency_cm-1": 178, "symmetry": "Bu (⊥ b)", "relative_intensity": 2, "raman_active": false, "kinetic_energy": "O 88%", "motion": "turns ReO₄ groups"}, {"frequency_cm-1": 189, "symmetry": "Au (∥ b)", "relative_intensity": 0, "raman_active": false, "kinetic_energy": "O 82%", "motion": "turns ReO₄ groups"}, {"frequency_cm-1": 213, "symmetry": "Bg", "relative_intensity": null, "raman_active": true, "kinetic_energy": "Hg 60%, O 32%"}, {"frequency_cm-1": 226, "symmetry": "Ag", "relative_intensity": null, "raman_active": true, "kinetic_energy": "Hg 48%, O 47%"}, {"frequency_cm-1": 310, "symmetry": "Au (∥ b)", "relative_intensity": 2, "raman_active": false, "kinetic_energy": "O 92%", "motion": "bends ReO₄ groups"}, {"frequency_cm-1": 311, "symmetry": "Bu (⊥ b)", "relative_intensity": 3, "raman_active": false, "kinetic_energy": "O 87%", "motion": "bends ReO₄ groups"}, {"frequency_cm-1": 312, "symmetry": "Ag", "relative_intensity": null, "raman_active": true, "kinetic_energy": "O 92%", "motion": "bends ReO₄ groups"}, {"frequency_cm-1": 315, "symmetry": "Bu (⊥ b)", "relative_intensity": 3, "raman_active": false, "kinetic_energy": "O 88%", "motion": "bends ReO₄ groups"}, {"frequency_cm-1": 316, "symmetry": "Au (∥ b)", "relative_intensity": 0, "raman_active": false, "kinetic_energy": "O 91%", "motion": "bends ReO₄ groups"}, {"frequency_cm-1": 316, "symmetry": "Bg", "relative_intensity": null, "raman_active": true, "kinetic_energy": "O 87%", "motion": "bends ReO₄ groups"}, {"frequency_cm-1": 322, "symmetry": "Ag", "relative_intensity": null, "raman_active": true, "kinetic_energy": "O 93%", "motion": "bends ReO₄ groups"}, {"frequency_cm-1": 325, "symmetry": "Bg", "relative_intensity": null, "raman_active": true, "kinetic_energy": "O 91%", "motion": "bends ReO₄ groups"}, {"frequency_cm-1": 335, "symmetry": "Bu (⊥ b)", "relative_intensity": 0, "raman_active": false, "kinetic_energy": "O 96%", "motion": "bends ReO₄ groups"}, {"frequency_cm-1": 337, "symmetry": "Bg", "relative_intensity": null, "raman_active": true, "kinetic_energy": "O 97%", "motion": "bends ReO₄ groups"}, {"frequency_cm-1": 338, "symmetry": "Ag", "relative_intensity": null, "raman_active": true, "kinetic_energy": "O 91%", "motion": "bends ReO₄ groups"}, {"frequency_cm-1": 339, "symmetry": "Au (∥ b)", "relative_intensity": 2, "raman_active": false, "kinetic_energy": "O 90%", "motion": "bends ReO₄ groups"}, {"frequency_cm-1": 347, "symmetry": "Bu (⊥ b)", "relative_intensity": 0, "raman_active": false, "kinetic_energy": "O 97%", "motion": "bends ReO₄ groups"}, {"frequency_cm-1": 349, "symmetry": "Au (∥ b)", "relative_intensity": 1, "raman_active": false, "kinetic_energy": "O 97%", "motion": "bends ReO₄ groups"}, {"frequency_cm-1": 349, "symmetry": "Ag", "relative_intensity": null, "raman_active": true, "kinetic_energy": "O 94%", "motion": "bends ReO₄ groups"}, {"frequency_cm-1": 355, "symmetry": "Bg", "relative_intensity": null, "raman_active": true, "kinetic_energy": "O 92%", "motion": "bends ReO₄ groups"}, {"frequency_cm-1": 361, "symmetry": "Bu (⊥ b)", "relative_intensity": 1, "raman_active": false, "kinetic_energy": "O 93%", "motion": "bends ReO₄ groups"}, {"frequency_cm-1": 362, "symmetry": "Au (∥ b)", "relative_intensity": 4, "raman_active": false, "kinetic_energy": "O 94%", "motion": "bends ReO₄ groups"}, {"frequency_cm-1": 364, "symmetry": "Bg", "relative_intensity": null, "raman_active": true, "kinetic_energy": "O 95%", "motion": "bends ReO₄ groups"}, {"frequency_cm-1": 365, "symmetry": "Ag", "relative_intensity": null, "raman_active": true, "kinetic_energy": "O 95%", "motion": "bends ReO₄ groups"}, {"frequency_cm-1": 860, "symmetry": "Ag", "relative_intensity": null, "raman_active": true, "kinetic_energy": "O 88%", "motion": "stretches Re–O antisymmetrically"}, {"frequency_cm-1": 865, "symmetry": "Bg", "relative_intensity": null, "raman_active": true, "kinetic_energy": "O 88%", "motion": "stretches Re–O antisymmetrically"}, {"frequency_cm-1": 866, "symmetry": "Au (∥ b)", "relative_intensity": 19, "raman_active": false, "kinetic_energy": "O 88%", "motion": "stretches Re–O antisymmetrically"}, {"frequency_cm-1": 872, "symmetry": "Bu (⊥ b)", "relative_intensity": 100, "raman_active": false, "kinetic_energy": "O 89%", "motion": "stretches Re–O antisymmetrically"}, {"frequency_cm-1": 906, "symmetry": "Bu (⊥ b)", "relative_intensity": 68, "raman_active": false, "kinetic_energy": "O 89%", "motion": "stretches Re–O antisymmetrically"}, {"frequency_cm-1": 916, "symmetry": "Au (∥ b)", "relative_intensity": 16, "raman_active": false, "kinetic_energy": "O 88%", "motion": "stretches Re–O antisymmetrically"}, {"frequency_cm-1": 918, "symmetry": "Au (∥ b)", "relative_intensity": 42, "raman_active": false, "kinetic_energy": "O 89%", "motion": "stretches Re–O antisymmetrically"}, {"frequency_cm-1": 919, "symmetry": "Ag", "relative_intensity": null, "raman_active": true, "kinetic_energy": "O 88%", "motion": "stretches Re–O antisymmetrically"}, {"frequency_cm-1": 920, "symmetry": "Ag", "relative_intensity": null, "raman_active": true, "kinetic_energy": "O 89%", "motion": "stretches Re–O antisymmetrically"}, {"frequency_cm-1": 921, "symmetry": "Bg", "relative_intensity": null, "raman_active": true, "kinetic_energy": "O 89%", "motion": "stretches Re–O antisymmetrically"}, {"frequency_cm-1": 929, "symmetry": "Bu (⊥ b)", "relative_intensity": 58, "raman_active": false, "kinetic_energy": "O 89%", "motion": "stretches Re–O antisymmetrically"}, {"frequency_cm-1": 985, "symmetry": "Bg", "relative_intensity": null, "raman_active": true, "kinetic_energy": "O 90%", "motion": "stretches Re–O antisymmetrically"}, {"frequency_cm-1": 999, "symmetry": "Bu (⊥ b)", "relative_intensity": 0, "raman_active": false, "kinetic_energy": "O 100%", "motion": "stretches Re–O symmetrically"}, {"frequency_cm-1": 1000, "symmetry": "Bg", "relative_intensity": null, "raman_active": true, "kinetic_energy": "O 99%", "motion": "stretches Re–O symmetrically"}, {"frequency_cm-1": 1001, "symmetry": "Au (∥ b)", "relative_intensity": 0, "raman_active": false, "kinetic_energy": "O 100%", "motion": "stretches Re–O symmetrically"}, {"frequency_cm-1": 1001, "symmetry": "Ag", "relative_intensity": null, "raman_active": true, "kinetic_energy": "O 100%", "motion": "stretches Re–O symmetrically"}]}, "ground_state": {"method": "r²SCAN+rVV10", "program": "dft", "energy_above_hull_meV_per_atom": 0, "magnetic_order": "none"}, "notes_on_the_results": {"notes": ["The Born charges, as means over directions and each element's atoms, are 2.04 for Hg, 3.79 for Re and −1.46 for O. A line's dipole needn't follow from the mean Born charges, since their principal values run from 1.67 to 2.48 for Hg and from −3.78 to −0.40 for O."]}, "run_times": {"this_property": ["r²SCAN+rVV10 finite-difference Γ-point phonons with their ground state (24 atoms, 36 k-points): 6.3 min on 16 vCPUs (Intel Xeon).", "r²SCAN DFPT permittivity and Born charges with their ground state (24 atoms, 36 k-points, further k-points of its own for the field's response): 5 s on one H100 GPU.", "Together these used 1.7 vCPU-hours and 5 s of an H100."]}}